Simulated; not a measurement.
{"material": "amorphous Ga₅Hf₅Te₉₀ oxide", "family": "optical oxide films and glasses", "design": {"base": "Te", "second": "Hf", "second_percent": 5, "third": "Ga", "third_percent": 5, "fourth": null, "fourth_percent": 0}, "nominal_atomic_percent": {"Ga": 1.68, "Hf": 1.68, "O": 66.39, "Te": 30.25}, "method": "One cell of this glass, which learned potentials quenched from the melt and DFT then relaxed. One cell's values scatter about the glass's. Springs kept the hot anions from pairing. So fast a quench leaves more disorder than a real glass has, and the composition may really crystallise or unmix. VASP then calculated the cells in r²SCAN+rVV10 at one k-point, without spin. A cell counts as relaxed if no force is over 0.15 eV/Å. A learned potential proposes how the ions follow a strain or a field, and directions in which it slides are pinned. That can leave one cell's modulus a fifth too high. The moduli are Voigt's averages, an upper bound. Neighbours are counted within 1.32 times the cation's usual distance to its three nearest anions, and their means are over the cations. The mean bond length averages each kind of bond's median. The formation energy is from the elements' crystals and molecules, whose runs had their own cutoff and k-meshes, with no correction. The electrons' responses are plain r²SCAN's. The spectrum is of independent electrons on a finer mesh, with the empty bands raised by HSE06's shift. Tauc's line is fitted where α is 30,000 to 200,000 per cm, and no gap is given where it ends well below the cells' lowest transitions. The index is at 633 nm, from ε∞ in a finite field, with that spectrum's dispersion.", "check_against_measurements": {"summary": "Against measurements on dense films and bulk glasses of oxides and oxynitrides, this method's mean error, and its root-mean-square error in a change, were: density 1% low and 5% (45 cases); Young's modulus 18% low and 21% (29 cases); index 1% high and 3% (34 cases); dielectric constant κ 3% low and 37% (76 cases); Tauc gap 13% low and 23% (31 cases, and 1 with no value). Over amorphous materials of all sorts, they were 1% high and 2% for 50 bond lengths, and 1% high and 13% for 53 coordination numbers. No formation energy or thermal conductivity was compared.", "properties": {"density": {"bar": "met", "least_change_taken_as_resolved": "12%"}, "Young's modulus": {"bar": "missed, with an error in a change of 21% (23% among films), against a bar of 11% and 64% for predicting no change", "least_change_taken_as_resolved": "26%"}, "refractive index": {"bar": "missed, with an error in a change of 4.1% among films, against a bar of 3.5% and 19% for predicting no change", "least_change_taken_as_resolved": "7%"}, "dielectric constant κ": {"bar": "missed, with an error in a change of 37% (45% among films), against a bar of 15% and 90% for predicting no change", "least_change_taken_as_resolved": "57%"}, "Tauc gap": {"bar": "missed, with an error in a change of 23%, against a bar of 9% and 39% for predicting no change", "least_change_taken_as_resolved": "26%"}, "mean bond length": {"bar": "missed, with an error in a change of 2.7% among films, against a bar of 2% and 22% for predicting no change", "least_change_taken_as_resolved": "4%"}, "mean coordination number": {"bar": "missed, with an error in a change of 13% (15% among films), against a bar of 10% and 69% for predicting no change", "least_change_taken_as_resolved": "17%"}}}, "atoms_in_the_cell": {"Hf": 3, "O": 66, "Te": 30}, "density_g_per_cm3": 5.895, "youngs_modulus_gpa": 53.916, "mean_coordination": 4.364, "mean_bond_length_angstrom": 2.0, "formation_energy_ev_per_atom": -1.325, "bulk_modulus_gpa": 37.045, "shear_modulus_gpa": 21.439, "failures": [], "structure_from_the_learned_potential": {"cubic_cell_side_angstrom": 11.407, "positions_angstrom": {"Hf": [[9.661, 4.606, 5.077], [7.132, 7.375, 6.29], [2.553, 0.438, 0.871]], "O": [[1.448, 0.129, 2.701], [4.663, 6.253, 2.264], [1.789, 4.26, 7.957], [0.053, 9.139, 10.158], [3.824, 6.834, 8.497], [2.097, 3.175, 5.524], [1.336, 8.109, 6.923], [5.06, 3.772, 4.769], [5.565, 1.177, 5.676], [0.646, 1.088, 5.107], [10.823, 6.26, 6.372], [10.273, 1.047, 7.092], [2.11, 5.446, 1.077], [5.538, 2.859, 10.56], [5.728, 6.981, 4.747], [6.863, 10.983, 9.522], [6.277, 6.82, 9.909], [10.279, 5.387, 8.981], [11.142, 6.71, 1.199], [8.741, 7.282, 7.374], [2.966, 8.685, 4.873], [6.515, 8.855, 7.445], [9.466, 10.702, 10.53], [5.936, 1.826, 8.289], [9.116, 7.769, 9.828], [3.475, 1.732, 2.286], [1.315, 2.32, 1.055], [7.481, 9.274, 0.273], [3.969, 10.671, 2.41], [2.55, 9.946, 0.284], [8.168, 6.118, 4.843], [3.972, 0.763, 10.809], [7.733, 4.072, 9.398], [8.026, 3.165, 0.481], [2.37, 8.261, 2.49], [11.311, 8.613, 4.658], [5.114, 10.29, 4.592], [0.147, 9.592, 1.493], [7.309, 7.591, 2.632], [4.311, 3.486, 7.128], [6.875, 0.775, 0.436], [8.708, 0.601, 4.468], [10.418, 3.031, 3.798], [10.291, 0.673, 2.099], [3.728, 7.78, 11.095], [0.886, 0.381, 11.014], [3.685, 9.43, 7.361], [0.457, 2.717, 9.722], [9.257, 4.965, 2.151], [6.092, 5.929, 7.255], [10.929, 5.813, 3.955], [7.797, 11.336, 7.145], [8.561, 4.53, 6.858], [8.025, 3.392, 4.496], [10.167, 9.786, 7.844], [3.068, 3.47, 10.391], [10.769, 4.057, 0.27], [7.887, 8.978, 5.073], [10.898, 3.542, 6.43], [9.305, 9.477, 2.627], [4.591, 5.39, 11.289], [2.853, 4.692, 3.589], [4.952, 9.526, 9.482], [3.19, 0.895, 4.664], [6.942, 5.573, 0.999], [1.504, 10.6, 8.24]], "Te": [[4.861, 0.633, 3.744], [7.572, 9.397, 3.293], [9.365, 3.823, 8.345], [0.699, 7.029, 5.156], [3.437, 4.571, 5.469], [11.392, 5.073, 2.016], [9.445, 10.918, 6.306], [1.476, 4.393, 9.747], [4.116, 2.079, 9.409], [5.515, 6.976, 0.384], [6.733, 5.92, 3.532], [9.535, 8.97, 11.268], [11.009, 10.581, 3.05], [5.263, 5.571, 8.896], [6.012, 2.833, 6.44], [7.324, 2.133, 10.379], [2.065, 9.793, 6.445], [3.326, 8.555, 9.287], [6.093, 10.504, 11.224], [0.702, 2.139, 6.712], [1.838, 1.868, 3.579], [6.003, 10.595, 7.767], [1.583, 8.38, 0.779], [8.658, 5.027, 0.333], [3.683, 4.655, 1.683], [10.335, 7.313, 8.267], [11.212, 10.836, 9.26], [4.074, 8.912, 3.39], [8.84, 2.088, 3.283], [11.16, 1.973, 0.063]]}}, "structure_relaxed_by_dft": {"cubic_cell_side_angstrom": 11.514, "positions_angstrom": {"Hf": [[9.754, 4.636, 5.123], [7.205, 7.459, 6.348], [2.578, 0.447, 0.879]], "O": [[1.428, 0.138, 2.722], [4.719, 6.301, 2.281], [1.77, 4.329, 8.005], [0.017, 9.268, 10.276], [3.919, 6.893, 8.662], [2.126, 3.175, 5.573], [1.293, 8.163, 6.971], [5.087, 3.789, 4.846], [5.552, 1.202, 5.723], [0.636, 1.114, 5.143], [10.896, 6.333, 6.443], [10.353, 1.088, 7.121], [2.149, 5.486, 1.141], [5.611, 2.861, 10.639], [5.815, 7.03, 4.801], [6.936, 11.065, 9.569], [6.362, 6.855, 10.044], [10.326, 5.484, 9.039], [11.267, 6.771, 1.243], [8.813, 7.392, 7.441], [2.944, 8.81, 4.924], [6.587, 8.957, 7.497], [9.546, 10.793, 10.557], [5.965, 1.832, 8.365], [9.232, 7.853, 9.904], [3.482, 1.716, 2.349], [1.385, 2.338, 1.05], [7.557, 9.383, 0.215], [3.955, 10.767, 2.47], [2.553, 10.042, 0.316], [8.241, 6.15, 4.91], [3.986, 0.819, 10.94], [7.821, 4.109, 9.454], [8.123, 3.165, 0.434], [2.379, 8.361, 2.522], [11.355, 8.649, 4.692], [5.1, 10.393, 4.632], [0.138, 9.676, 1.531], [7.464, 7.584, 2.674], [4.346, 3.517, 7.196], [6.946, 0.772, 0.349], [8.807, 0.676, 4.577], [10.493, 3.051, 3.846], [10.383, 0.673, 2.13], [3.891, 7.93, 11.227], [0.924, 0.413, 11.124], [3.681, 9.421, 7.455], [0.546, 2.779, 9.836], [9.366, 4.97, 2.143], [6.169, 6.041, 7.368], [11.016, 5.83, 4.016], [7.862, 11.443, 7.194], [8.661, 4.559, 6.918], [8.102, 3.457, 4.515], [10.291, 9.953, 7.895], [3.166, 3.564, 10.388], [10.944, 4.096, 0.288], [7.935, 9.035, 5.094], [11.012, 3.583, 6.45], [9.356, 9.62, 2.667], [4.621, 5.456, 11.413], [2.919, 4.711, 3.637], [4.992, 9.657, 9.539], [3.178, 0.88, 4.699], [7.011, 5.552, 1.019], [1.504, 10.602, 8.38]], "Te": [[4.849, 0.623, 3.791], [7.637, 9.405, 3.306], [9.44, 3.898, 8.43], [0.651, 7.091, 5.193], [3.456, 4.575, 5.526], [11.506, 5.119, 2.012], [9.527, 11.068, 6.364], [1.546, 4.449, 9.803], [4.174, 2.084, 9.509], [5.571, 7.007, 0.405], [6.819, 5.968, 3.603], [9.637, 9.073, 11.307], [11.1, 10.706, 3.058], [5.364, 5.636, 9.001], [6.019, 2.836, 6.501], [7.393, 2.139, 10.454], [2.064, 9.834, 6.577], [3.406, 8.62, 9.415], [6.177, 10.59, 11.275], [0.679, 2.173, 6.728], [1.848, 1.857, 3.615], [6.092, 10.696, 7.824], [1.579, 8.511, 0.834], [8.705, 5.041, 0.361], [3.725, 4.712, 1.733], [10.42, 7.361, 8.304], [11.315, 10.942, 9.337], [4.063, 9.03, 3.461], [8.913, 2.123, 3.358], [11.347, 2.033, 0.039]]}}, "run_times": ["melt and quench on the learned potential PET-MAD-S 1.6 (with VASP's single points, to correct its pressure), 6 runs (99 to 101 atoms): 5,011 to 6,570 s each on 4 vCPUs (AMD EPYC, Intel Xeon).", "r²SCAN+rVV10 relaxation in VASP, 6 runs (99 to 101 atoms): 615 to 4,354 s each on 16 vCPUs (AMD EPYC, Intel Xeon).", "r²SCAN response to a field in VASP, 4 runs (101 atoms): 802 to 1,780 s each on 16 vCPUs (AMD EPYC, Intel Xeon).", "r²SCAN+rVV10 force constants in VASP, 4 runs (101 atoms): 1,060 to 1,456 s each on 16 vCPUs (AMD EPYC, Intel Xeon).", "r²SCAN+rVV10 elastic constants in VASP, 6 runs (99 to 101 atoms): 882 to 3,478 s each on 16 vCPUs (AMD EPYC, Intel Xeon).", "HSE06 levels in VASP, 4 runs (101 atoms): 155 to 244 s each on 16 vCPUs (AMD EPYC, Intel Xeon).", "r²SCAN optical spectrum in VASP, 4 runs (101 atoms): 380 to 1,371 s each on 16 vCPUs (AMD EPYC, Intel Xeon)."]}